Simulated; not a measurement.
{"formula": "Cu2Au2Se7", "space_group": "P-1", "property": "relaxed structure and formation energy", "method": {"name": "r²SCAN+rVV10", "program": "dft"}, "notes": ["The values with spin–orbit coupling rest on a further run, with no atom moved. All the others leave it out.", "The hull is built from a list of measured and predicted phases of these elements, in the same method. Most of those were relaxed by a learned potential and then loosely by DFT, which in a few left the potential's cell as it was.", "In our tests the cohesive energies of 22 transition metals missed by 0.4 eV per atom on average, and a compound carries its elements' errors in proportion.", "A label such as Se1 counts that element's sites, in the structure's order.", "The formation energy is relative to fcc Cu, fcc Au and trigonal Se.", "Our list of phases has no other structure of this formula, so none was compared.", "r²SCAN+rVV10 puts Cu's and Ag's filled d levels too high, so such a compound's gap is typically 0.6 to 1.1 eV too narrow, and can close."], "caution": "Some of these results are doubtful; see the notes after them.", "structure": {"cell": {"a": 5.551, "b": 7.295, "c": 7.815, "alpha": 112.77, "beta": 98.75, "gamma": 100.02}, "sites": [["Cu", "2i", 0.325, 0.3072, 0.1067], ["Au", "2i", 0.1361, 0.2778, 0.6357], ["Se", "1a", 0, 0, 0], ["Se", "2i", 0.1625, -0.0016, 0.3367], ["Se", "2i", 0.2173, 0.5306, 0.9759], ["Se", "2i", 0.3756, 0.5803, 0.6047]], "relaxed_in": "r²SCAN+rVV10", "before_relaxation": {"source": "a calculated one from the Alexandria database", "space_group": "P-1", "cell": {"a": 5.906, "b": 7.828, "c": 7.875, "alpha": 112.7, "beta": 96.37, "gamma": 105.18}, "sites": [["Cu", "2i", 0.3017, 0.3188, 0.1082], ["Au", "2i", 0.138, 0.2711, 0.6388], ["Se", "1a", 0, 0, 0], ["Se", "2i", 0.1565, 0.0088, 0.3357], ["Se", "2i", 0.2102, 0.5255, 0.9766], ["Se", "2i", 0.3929, 0.5709, 0.6166]]}}, "values": {"formation_energy_eV_per_atom": 0.026, "energy_above_hull_meV_per_atom": 143, "cohesive_energy_eV_per_atom": 3.14, "band_gap_eV": 0.33, "gap_is_direct": false, "least_direct_gap_eV": 0.58, "density_g_per_cm3": 6.4, "volume_Å3_per_atom": 25.34, "magnetic_order": "none", "formation_energy_with_spin_orbit_eV_per_atom": 0.023, "band_gap_with_spin_orbit_eV": 0.36, "least_direct_gap_with_spin_orbit_eV": 0.6, "dimensions_of_bonding": 3, "is_polar": false, "nearest_neighbours_Å": {"Cu–Se": 2.34, "Au–Se": 2.48}, "neighbours": {"Cu": "4 Se (3 at 2.34 to 2.38 and 1 at 2.88 Å) [CuSe₄, with angles of 76 to 141°]", "Au": "4 Se (2 at 2.48 and 2 at 2.49 Å) [AuSe₄ square, angles 83 to 100°]", "Se1": "2 Cu at 2.38 Å (180° apart) and 2 Se at 2.65 Å", "Se2": "2 Au at 2.48 Å and 1 Se at 2.65 Å", "Se3": "2 Cu at 2.35 and 2.88 Å, 1 Se at 2.49 Å and 1 Au at 2.49 Å", "Se4": "1 Cu at 2.34 Å, 1 Se at 2.39 Å and 1 Au at 2.49 Å"}, "shortest_distances_of_other_pairs_Å": {"Cu–Au": 3.53, "Au–Au": 3.67}, "lowest_mixture_of_other_formulas": [{"formula": "CuAuSe4", "space_group": "P2_1/m", "share_of_atoms": 0.545, "formation_energy_eV_per_atom": -0.111, "structure_is_from": "the Materials Project"}, {"formula": "CuSe2", "space_group": "Pnnm", "share_of_atoms": 0.273, "formation_energy_eV_per_atom": -0.147, "structure_is_from": "the Materials Project"}, {"formula": "AuSe", "space_group": "C2/m", "share_of_atoms": 0.182, "formation_energy_eV_per_atom": -0.088, "structure_is_from": "the Materials Project"}], "energy_above_that_mixture_meV_per_atom": 143}, "notes_on_the_results": {"notes": ["DFT reaches this structure both by itself and after a learned potential has taken the relaxation's first steps. No distortion of lower symmetry was looked for, except any that an order of spins or orbitals brings, so the crystal may be unstable against one.", "With a gap as narrow as this crystal's, r²SCAN+rVV10 can put the wrong valley lowest, as it does in Ge.", "Through its 4 Se, Cu shares edges with 1 Cu and 1 Au, and corners with 1 Cu (Cu–Se–Cu 180°) and 1 Au. Through its 4 Se, Au shares edges with 1 Cu and 1 Au, and a corner with 1 Cu.", "No moments survive from a start with parallel spins.", "The band gap is indirect, from the zone-boundary point k = (0.5, 0, −0.5) to a point near k = (0.25, −0.13, 0.13). The least direct gap lies at a point near k = (0.23, −0.02, 0.1). Here k is in the reciprocal axes of the conventional cell."], "on_the_method": {"known_error": "On compounds with a large volume per atom in our tests, it missed measured formation enthalpies by 0.06 eV per atom and volumes by 1.7% on average. Its competing phases and elements may have used any of our builds. Put on one zero, their energies agreed within 0.13 meV per atom in nine of ten, but about one magnetic run in fifty ended in another state."}}, "run_times": {"relaxation_and_ground_state": ["The learned potential PET-MAD, first guess at the structure, which DFT may not use (11 atoms): 11 s on 4 vCPUs (AMD EPYC).", "r²SCAN+rVV10 single point, 5 runs (11 atoms): from 11 s (36 k-points, spin-polarised) to 25 s (256 k-points) on 16 vCPUs (AMD EPYC), summing to 82 s.", "r²SCAN+rVV10 single point (11 atoms, 45 k-points): 15 s on 4 vCPUs (AMD EPYC).", "r²SCAN+rVV10 relaxation, 4 runs (11 atoms): from 7 s (36 k-points, 2 steps) to 29 s (64 k-points, 11 steps) on 16 vCPUs (AMD EPYC), summing to 61 s.", "r²SCAN+rVV10 single point with band energies, 3 runs (11 atoms, 96 k-points): from 11 s (bands at 15 k-points) to 19 s (bands at 246 k-points) on 16 vCPUs (AMD EPYC), summing to 46 s.", "r²SCAN+rVV10+SOC single point with band energies (11 atoms, 45 k-points, bands at 16 k-points): 26 s on 16 vCPUs (AMD EPYC).", "Together these used 59 vCPU-minutes."]}}